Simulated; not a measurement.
{"formula": "Sr2La2MgRuO8", "space_group": "P4/mmm", "property": "electric field gradients and quadrupole couplings", "method": {"name": "r²SCAN", "program": "dft", "known_error": "In our tests on 74 crystals, none a known magnet or with a U, 83 quadrupole couplings lay typically 10% from the measured ones, but small ones can be far off, and in four salts with nearly degenerate d orbitals Fe's Mössbauer splittings were mostly 1.6 to 3 times too large."}, "notes": ["The gradients are for atoms at rest. Vzz is the tensor's principal value of largest size. A coupling is the size of eQVzz/h, for the isotope's tabulated quadrupole moment Q (Stone, IAEA, INDC(NDS)-0833, 2021). A site's number counts its element's sites in the structure's order.", "The remaining notes are on the crystal's structure and ground state.", "Without a U, r²SCAN can turn an insulating oxide or halide with moments into a metal.", "r²SCAN can give a metal moments that are too large, or that the real one lacks, and can choose the wrong order."], "caution": "The crystal's structure or ground state is in some doubt; see the notes after the results.", "structure": {"cell": {"a": 3.87, "c": 12.663}, "sites": [["Sr", "2g", 0, 0, 0.3553], ["La", "2h", 0.5, 0.5, 0.137], ["Mg", "1a", 0, 0, 0], ["Ru", "1d", 0.5, 0.5, 0.5], ["O", "2e", 0, 0.5, 0.5], ["O", "2f", 0, 0.5, 0], ["O", "2g", 0, 0, 0.1704], ["O", "2h", 0.5, 0.5, 0.3353]], "relaxed_in": "r²SCAN", "starting_structure": "a calculated one from the Alexandria database"}, "values": {"sites": {"Sr": {"Vzz_1e21_V_per_m2": -7.65, "asymmetry": 0.08, "isotope": "87Sr", "quadrupole_coupling_size_MHz": 56.4, "highest_NQR_line_MHz": 9.39}, "La": {"Vzz_1e21_V_per_m2": -6.19, "asymmetry": 0.02, "Vzz_axis": "along c (towards a neighbouring O)", "isotope": "139La", "quadrupole_coupling_size_MHz": 30.8, "highest_NQR_line_MHz": 6.61}, "Mg": {"Vzz_1e21_V_per_m2": 2.96, "asymmetry": 0.11, "isotope": "25Mg", "quadrupole_coupling_size_MHz": 14.2, "highest_NQR_line_MHz": 4.26}, "Ru": {"Vzz_1e21_V_per_m2": -4.16, "asymmetry": 0.51, "isotope": "101Ru", "quadrupole_coupling_size_MHz": 46.3, "highest_NQR_line_MHz": 13.3}, "O1": {"Vzz_1e21_V_per_m2": 9.84, "asymmetry": 0.1, "isotope": "17O", "quadrupole_coupling_size_MHz": 6.09, "highest_NQR_line_MHz": 1.82}, "O2": {"Vzz_1e21_V_per_m2": -4.2, "asymmetry": 0.01, "isotope": "17O", "quadrupole_coupling_size_MHz": 2.6, "highest_NQR_line_MHz": 0.78}, "O3": {"Vzz_1e21_V_per_m2": -4.1, "asymmetry": 0.02, "isotope": "17O", "quadrupole_coupling_size_MHz": 2.53, "highest_NQR_line_MHz": 0.76}, "O4": {"Vzz_1e21_V_per_m2": 7.46, "asymmetry": 0.03, "isotope": "17O", "quadrupole_coupling_size_MHz": 4.62, "highest_NQR_line_MHz": 1.39}}}, "ground_state": {"method": "r²SCAN", "program": "dft", "energy_above_hull_meV_per_atom": 57, "magnetic_order": "ferrimagnetic", "kind_of_order_is_decided_in_this_method": false}, "notes_on_the_results": {"notes": ["At Sr, Mg, Ru, O1, O2, O3 and O4, a coarser mesh of k-points may change the gradient by up to a quarter, or by 0.04 × 10²¹ V/m² where it is small.", "The gradients are those of the magnetic state, whose order, uneven filling of the orbitals or slight distortion can give a site a gradient or an asymmetry that the structure's symmetry forbids. Where it makes a site's atoms differ, the largest is given. Vzz runs from −6.19 to −4.86 at La, from −7.65 to −7.39 at Sr, from +2.84 to +2.96 at Mg, from −4.16 to +0.13 at Ru, from +8.07 to +9.84 at O1 and from −4.20 to −4.08 at O2. An NQR line leaves out the hyperfine field of that order, which would split it.", "The remaining notes are on the crystal's structure and ground state.", "The magnetic order is undecided, since the lowest states are too close to rank with confidence.", "In its magnetic order, a distortion strains the crystal by up to 0.2% and shifts atoms by up to 0.02 Å, which is averaged out in the structure that is given.", "The ground state leaves out spin–orbit coupling, which is strong on Ru, and can change or remove the moments, and with them the order and any gap."]}, "run_times": {"this_property": ["r²SCAN single point with electric field gradients, 2 runs (56 atoms, spin-polarised): 1.7 min (84 k-points) and 7.1 min (162 k-points) on 16 vCPUs."]}}